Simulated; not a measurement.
{"formula": "BiB3O6", "space_group": "C2", "property": "the electronic and static permittivities, Born charges and optical vibrations at Γ", "method": {"name": "the dielectric response, starting from the crystal as relaxed in r²SCAN+D4", "program": "our DFT code", "run_in": "r²SCAN+D4", "as_run": ["Our DFT code calculated the response to a field by perturbation theory in r²SCAN, and the vibrations at Γ from displacements in r²SCAN+D4, for the relaxed crystal."], "by_quantity": ["birefringence: r²SCAN, of the electrons alone, at long wavelengths; in size", "electronic permittivity: r²SCAN", "refractive index: r²SCAN, of the electrons alone, at long wavelengths"], "in_general": "Perturbation theory gives the electronic permittivity and, except in most magnets, the Born charges. Where it can't take the ground state's functional, another stands in. Harmonic vibrations give the ions' part. Against measurements, r²SCAN's electronic permittivity was typically 5% off (HSE06's 2%), at worst 31% high or 66% low, and the top frequency 3%. Across 120 crystals, r²SCAN's static permittivity was typically 4% off below 20, and 21% above. Our DFT code gives the electrons' response and force constants. A repeat uses VASP. Our own scripts take slopes where runs give only forces or Berry phases, impose symmetry and sum rules, find the modes, and apply Gonze and Lee's formulas."}, "notes": ["Our DFT code calculated the response to a field by perturbation theory in r²SCAN, and the vibrations at Γ from displacements in r²SCAN+D4, for the relaxed crystal."], "values": {"electronic_permittivity": "3.39 (in r²SCAN)", "static_permittivity": 9.0, "refractive_index": "1.842 (in r²SCAN)", "birefringence": "0.164 (in r²SCAN)", "lowest_optical_vibration_at_Γ_in_cm⁻¹": 135, "highest_vibration_at_Γ_without_the_longitudinal_shift_in_cm⁻¹": 1475, "highest_vibration_at_Γ_with_the_longitudinal_shift_in_cm⁻¹": 1524}, "structure": {"cell": {"a": 7.184, "b": 4.873, "c": 6.499, "beta": 104.91}, "sites": [["Bi", "2a", 0, 0, 0], ["B", "2b", 0, 0.6903, 0.5], ["B", "4c", 0.248, 0.5411, 0.3049], ["O", "4c", 0.0918, 0.8729, 0.6829], ["O", "4c", 0.1441, 0.5173, 0.4486], ["O", "4c", 0.207, 0.6937, 0.1227]], "relaxed_in": "r²SCAN+D4", "starting_structure": "a measured one from the Crystallography Open Database"}, "notes_on_the_results": {"notes": ["Electronic permittivity ε∞, with the ions held: 3.16 along b, and from 3.24 to 3.78 in the plane of a and c, with a mean of 3.39. Well below the gap and above the vibrations, the mean gives a refractive index of 1.842, and the birefringence is 0.164.", "Born charges in e, as means over directions: Bi +4.14 (principal values +3.47, +3.64 and +5.32), B1 +2.85 (principal values +2.60, +2.75 and +3.19), B2 +2.25 (principal values +1.03, +2.71 and +3.00), O1 −2.01 (principal values −2.89, −2.30 and −0.85), O2 −1.77 (principal values −2.95, −1.37 and −0.98), O3 −1.96 (principal values −3.24, −1.85 and −0.79).", "Static permittivity, with the ions free and the cell held: 5.81 along b, and from 7.34 to 13.8 in the plane of a and c, with a mean of 8.97. Of the 5.58 that the ions add to the mean, 1.83 comes from the vibration at 135 cm⁻¹ (kinetic energy 49% O, 35% Bi and 16% B), 0.79 from that at 172 cm⁻¹ (69% O and 22% Bi) and 0.76 from that at 152 cm⁻¹ (74% O, 15% Bi and 11% B). The polar vibrations' mean frequency, weighted by what each adds and taken over inverse squares, is 179 cm⁻¹.", "Optical vibrations at Γ, without the longitudinal shift, run from 135 to 1475 cm⁻¹, and number 27. The lowest one's kinetic energy is 49% O, 35% Bi and 16% B, and the highest one's 68% B and 32% O. With the field that a long polar wave brings, the highest frequency in any direction is 1524 cm⁻¹."]}, "run_times": {"this_calculation": ["Our DFT code, r²SCAN+D4 finite-difference Γ-point phonons with their ground state (10 atoms, 96 k-points): 45 s on 16 vCPUs (AMD EPYC).", "Our DFT code, r²SCAN DFPT permittivity and Born charges with their ground state (10 atoms, 96 k-points, 256-point k-mesh for the field's response in a reduced basis): 29 s on 16 vCPUs (AMD EPYC).", "Together these used 20 vCPU-minutes."]}}